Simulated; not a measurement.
{"formula": "C8H22N8NiO10", "space_group": "P-1", "property": "relaxed structure and formation energy", "method": {"name": "r²SCAN+rVV10", "program": "dft", "known_error": "On molecular and organic crystals with hydrogen in our tests, none with a Hubbard U, it put 14 formation energies 0.1 eV per atom below their measured enthalpies, and made volumes 5% too small, on average. Its competing phases and elements may have used any of our builds. Put on one zero, their energies agreed within 0.13 meV per atom in nine of ten, but about one magnetic run in fifty ended in another state."}, "notes": ["The hull is built from a list of measured and predicted phases of these elements, in the same method. Most of those were relaxed by a learned potential and then loosely by DFT, which in a few left the potential's cell as it was.", "In our tests the cohesive energies of 22 transition metals missed by 0.4 eV per atom on average, and a compound carries its elements' errors in proportion.", "The formation energy leaves out zero-point energy, which matters with so much hydrogen, and in our tests those of compounds rich in N–H bonds lay 0.06 to 0.19 eV per atom below their measured enthalpies.", "The cohesive energy is relative to free atoms, and not to free molecules.", "An organic compound can lie far above the hull and still keep, since its bonds change only over high barriers.", "The groups are judged by their atoms' distances, and leave out bonds to metals.", "A label such as C1 counts that element's sites, in the structure's order.", "The formation energy is relative to ferromagnetic fcc Ni, graphite, O₂ molecules, N₂ molecules and H₂ molecules.", "Our list of phases has no other structure of this formula, so none was compared.", "Without a U, the gap in r²SCAN+rVV10 of a compound with moments on an open d shell can be several times too narrow.", "r²SCAN+rVV10 can choose the wrong magnetic order, or give one to a crystal that really has none."], "caution": "Some of these results are doubtful; see the notes after them.", "values": {"formation_energy_eV_per_atom": -0.625, "energy_above_hull_meV_per_atom": 110, "cohesive_energy_eV_per_atom": 4.4, "band_gap_eV": 3.62, "gap_is_direct": false, "least_direct_gap_eV": 3.64, "density_g_per_cm3": 1.93, "volume_Å3_per_atom": 7.9, "magnetic_order": "ferromagnetic", "kind_of_order_is_decided_in_this_method": false, "net_moment_μB_per_formula_unit": 2.0, "covalent_groups_of_non_metals_per_formula_unit": {"CH7N4": 2, "C3H2O4": 2, "H2O": 2}, "dimensions_of_bonding": 0, "is_polar": false, "nearest_neighbours_Å": {"O–H": 0.99, "N–H": 1.01, "C–H": 1.09, "C–O": 1.26, "C–N": 1.32, "Ni–O": 2.01}, "neighbours": {"Ni": "6 O (2 at 2.01, 2 at 2.02 and 2 at 2.06 Å) [NiO₆ octahedron, angles 87 to 93°]", "C1": "3 N (1 at 1.32, 1 at 1.33 and 1 at 1.35 Å)", "C2 and C3": "2 O at 1.26 to 1.27 Å (122° apart) and 1 C at 1.51 to 1.52 Å", "C4": "2 H at 1.09 and 1.10 Å (103° apart) and 2 C at 1.51 and 1.52 Å (C–C–C 123°)", "O1 and O2": "1 C at 1.27 Å and 1 Ni at 2.01 to 2.02 Å (C–O–Ni 128 to 130°)", "O3 and O5": "1 C at 1.26 Å", "O4": "2 H at 0.99 Å (110° apart) and 1 Ni at 2.06 Å", "N1 and N3": "2 H at 1.01 to 1.03 Å (120 to 121° apart) and 1 C at 1.32 to 1.33 Å", "N2": "1 H at 1.03 Å, 1 C at 1.35 Å and 1 N at 1.41 Å (C–N–N 117°)", "N4": "2 H at 1.02 Å (107° apart) and 1 N at 1.41 Å", "H1, H2 and H3": "1 N at 1.02 to 1.03 Å, facing 1 O at 1.81 to 1.89 Å (N–H···O 167 to 177°)", "H4 and H8": "1 N at 1.02 Å, facing 1 O at 2.03 to 2.19 Å (N–H···O 148 to 160°)", "H5 and H10": "1 C at 1.09 to 1.10 Å", "H6 and H9": "1 O at 0.99 Å, facing 1 O at 1.71 to 1.72 Å (O–H···O 166 to 170°)", "H7": "1 N at 1.01 Å, facing 1 O at 2.50 Å (N–H···O 149°)", "H11": "1 N at 1.02 Å, facing 1 N at 2.39 Å (N–H···N 149°)"}, "lowest_mixture_of_other_formulas": [{"formula": "NH4CH2O2N", "space_group": "Ibam", "share_of_atoms": 0.786, "formation_energy_eV_per_atom": -0.731, "structure_is_from": "the Materials Project"}, {"formula": "NiCO3", "space_group": "R-3c", "share_of_atoms": 0.102, "formation_energy_eV_per_atom": -1.456, "structure_is_from": "the Materials Project"}, {"formula": "C", "share_of_atoms": 0.061}, {"formula": "C3H6N6", "space_group": "P2_1/c", "share_of_atoms": 0.051, "formation_energy_eV_per_atom": -0.23}], "energy_above_that_mixture_meV_per_atom": 110}, "structure": {"cell": {"a": 6.792, "b": 7.148, "c": 9.449, "alpha": 103.9, "beta": 102.96, "gamma": 111.9}, "sites": [["Ni", "1a", 0, 0, 0], ["C", "2i", 0.1179, 0.2598, 0.5621], ["C", "2i", 0.197, 0.7368, 0.1198], ["C", "2i", 0.2493, 0.7877, 0.8586], ["C", "2i", 0.3057, 0.7209, 0.9971], ["O", "2i", 0.1068, 0.8624, 0.1438], ["O", "2i", 0.1268, 0.8843, 0.8468], ["O", "2i", 0.2117, 0.6254, 0.2029], ["O", "2i", 0.2931, 0.2859, 0.1054], ["O", "2i", 0.3343, 0.7454, 0.7573], ["N", "2i", 0.0807, 0.7379, 0.4622], ["N", "2i", 0.2143, 0.2752, 0.4521], ["N", "2i", 0.2283, 0.2502, 0.6933], ["N", "2i", 0.3997, 0.2274, 0.4649], ["H", "2i", 0.136, 0.7074, 0.3705], ["H", "2i", 0.1069, 0.2373, 0.3428], ["H", "2i", 0.1642, 0.7382, 0.5668], ["H", "2i", 0.143, 0.2066, 0.7648], ["H", "2i", 0.2845, 0.5561, 0.9527], ["H", "2i", 0.2777, 0.4169, 0.151], ["H", "2i", 0.3673, 0.2281, 0.6939], ["H", "2i", 0.3509, 0.0908, 0.3733], ["H", "2i", 0.4344, 0.2941, 0.1695], ["H", "2i", 0.4888, 0.8166, 0.0588], ["H", "2i", 0.526, 0.3491, 0.4537]], "relaxed_in": "r²SCAN+rVV10", "before_relaxation": {"source": "a measured one from the Crystallography Open Database", "space_group": "P-1", "cell": {"a": 6.881, "b": 7.283, "c": 9.541, "alpha": 105.6, "beta": 102.53, "gamma": 109.83}, "sites": [["Ni", "1a", 0, 0, 0], ["C", "2i", 0.1122, 0.2584, 0.5611], ["C", "2i", 0.1987, 0.7415, 0.1168], ["C", "2i", 0.2556, 0.7926, 0.8587], ["C", "2i", 0.3043, 0.7211, 0.9927], ["O", "2i", 0.0976, 0.8561, 0.1364], ["O", "2i", 0.138, 0.8928, 0.8507], ["O", "2i", 0.2241, 0.6412, 0.201], ["O", "2i", 0.2809, 0.2785, 0.1273], ["O", "2i", 0.3394, 0.7477, 0.7588], ["N", "2i", 0.078, 0.7327, 0.4608], ["N", "2i", 0.2084, 0.2687, 0.4533], ["N", "2i", 0.2159, 0.2444, 0.6896], ["N", "2i", 0.3909, 0.2209, 0.4672], ["H", "2i", 0.132, 0.719, 0.406], ["H", "2i", 0.138, 0.24, 0.384], ["H", "2i", 0.143, 0.725, 0.545], ["H", "2i", 0.145, 0.208, 0.744], ["H", "2i", 0.262, 0.559, 0.948], ["H", "2i", 0.276, 0.388, 0.14], ["H", "2i", 0.322, 0.225, 0.69], ["H", "2i", 0.359, 0.11, 0.406], ["H", "2i", 0.407, 0.271, 0.167], ["H", "2i", 0.472, 0.813, 0.049], ["H", "2i", 0.486, 0.314, 0.459]]}}, "measured": ["Measured at 203 K: a = 6.881 Å, b = 7.283 Å, c = 9.541 Å, α = 105.60°, β = 102.53° and γ = 109.83° (Selvakumar et al., New J. Chem., 2016; COD 7055154). The relaxed volume is 4.9% smaller. In the measured cell, the relaxed fractional coordinates put every atom but H within 0.26 Å of its measured place, and every H within 0.40 Å. A measured place of H is often rough, above all where it was found with X-rays, which hardly see H and put it too near the atom that it is bonded to."], "notes_on_the_results": {"notes": ["DFT reaches this structure both by itself and after a learned potential has taken the relaxation's first steps. No distortion of lower symmetry was looked for, except any that an order of spins or orbitals brings, so the crystal may be unstable against one.", "Another state ties with parallel spins, which are shown by convention.", "The lowest orders that were compared lie within 1 meV per magnetic atom of each other, so in this method the crystal would order only below about 10 K, if at all, unless other pairs of spins couple more strongly.", "The strongest bonds, judged by their lengths, form separate NiH₈C₆O₁₀ and CH₇N₄ groups, and the shortest contact between those is O–H at 1.71 Å. That joins two of one kind of part, and not parts of different kinds. Between atoms other than H it is O–O at 2.68 Å.", "The magnetic order is undecided, since the lowest states are too close to rank with confidence.", "The band gap runs from the top of the valence bands at the zone-boundary point k = (0, 0.5, −0.5) in the majority spin to the bottom of the conduction bands at the zone-boundary point k = (0.5, −0.5, 0) in the other. The least direct gap within one spin lies at the zone-boundary point k = (0.5, −0.5, 0). Here k is in the reciprocal axes of the conventional cell."]}, "run_times": {"relaxation_and_ground_state": ["The learned potential PET-OMat, first guess at the structure, which DFT may not use (49 atoms): 39 s on 4 vCPUs (AMD EPYC).", "r²SCAN+rVV10 single point, 18 runs: from 5 s (49 atoms, 24 k-points, spin-polarised, light settings) to 51 s (49 atoms, 120 k-points, spin-polarised) on 16 vCPUs, summing to 4.3 min.", "r²SCAN+rVV10 relaxation, 5 runs (spin-polarised): from 18 s (49 atoms, 36 k-points, 2 steps) to 76 s (49 atoms, 36 k-points, 15 steps) on 16 vCPUs (AMD EPYC), summing to 3.4 min.", "r²SCAN+rVV10 single point with band energies, 2 runs (49 atoms, 120 k-points, spin-polarised): 30 s (bands at 78 k-points) and 37 s (bands at 21 k-points) on 16 vCPUs (AMD EPYC).", "Together these used 2.4 vCPU-hours."]}}